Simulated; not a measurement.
{"series": "Ti adatoms at an A step (with a square microfacet) of metals' close-packed faces", "what_changes": "the substrate's metal", "about": "These values are gathered from the members' own records, and the series may have further members that aren't given here. A pair of members is compared in the methods that have both. The methods disagree on it if two put it in opposite orders, each by more than any stated margin, and it's otherwise too close to tell if one is within that margin. Signs are counted likewise. A percentage is null where the mean size is within the margin. Agreement between methods doesn't show that they're right.", "quantities": [{"quantity": "barrier for hopping along the step's foot, in eV", "methods_and_checks": ["Plane-wave PAW in the DFT code. Sites and paths were searched on a learned potential that was corrected to each member's first method, and were converged in every semilocal one, while any hybrid's values are single points. The steps lie only four to six rows apart, and wider terraces weren't tried. That, the slab's thinness and its k-mesh can each move a small value by a large part of itself. A barrier for hopping is the highest saddle on the lowest route that was found from the adatom's lowest site to a copy of it, less that site's energy. Against 5 measured barriers along steps, r²SCAN+rVV10's median error is 35% (0.27 eV), and against 10 measured Ehrlich–Schwoebel barriers it is 0.15 eV (120% of their mean size), with 0.68 eV the worst. PBEsol's are 39% and 136%, and RPBE's 30% and 98%. Always guessing the median measured value would err by 18% and 0.05 eV (44%), so both miss our marks. It was noticed afterwards that one measured descent probably counts from a trap at the step's brink. Counted so, r²SCAN+rVV10's median error falls to 0.10 eV (85%), which still misses. Real steps have kinks, at which descent can be easier."], "members": [{"member": "Mg(0001)", "note": "Its own record lists a doubt, and the adatom is only metastable on the surface.", "r²SCAN+rVV10": 0.305, "PBEsol": 0.31, "RPBE": 0.31}, {"member": "Al(111)", "note": "Its own record lists a doubt, and the adatom is only metastable on the surface.", "r²SCAN+rVV10": 0.392, "PBEsol": 0.359, "RPBE": 0.344}, {"member": "Ti(0001)", "note": "Its own record lists a doubt.", "PBEsol": 0.343, "r²SCAN+rVV10": 0.364, "RPBE": 0.327}, {"member": "Co(0001)", "RPBE": 0.22, "r²SCAN+rVV10": 0.113}, {"member": "fcc Co(111)", "RPBE": 0.069, "r²SCAN+rVV10": 0.039}, {"member": "Ni(111)", "RPBE": 0.294, "r²SCAN+rVV10": 0.252}, {"member": "Cu(111)", "note": "Its own record lists a doubt, and the adatom is only metastable on the surface.", "r²SCAN+rVV10": 0.143, "PBEsol": 0.237, "RPBE": 0.197}, {"member": "Zr(0001)", "note": "Its own record lists a doubt.", "PBEsol": 0.401, "r²SCAN+rVV10": 0.452, "RPBE": 0.385}, {"member": "Ru(0001)", "note": "Its own record lists a doubt.", "PBEsol": 0.644, "r²SCAN+rVV10": 0.647, "RPBE": 0.601}, {"member": "Rh(111)", "note": "Its own record lists a doubt.", "PBEsol": 0.472, "r²SCAN+rVV10": 0.457, "RPBE": 0.445}, {"member": "Pd(111)", "note": "Its own record lists a doubt, and the adatom is only metastable on the surface.", "PBEsol": 0.671, "r²SCAN+rVV10": 0.652, "RPBE": 0.629}, {"member": "Ag(111)", "note": "Its own record lists a doubt, and the adatom is only metastable on the surface.", "r²SCAN+rVV10": 0.239, "PBEsol": 0.339, "RPBE": 0.272}, {"member": "Hf(0001)", "note": "Its own record lists a doubt.", "PBEsol": 0.538, "r²SCAN+rVV10": 0.422, "RPBE": 0.47}, {"member": "Re(0001)", "r²SCAN+rVV10": 0.325, "PBEsol": 0.367, "RPBE": 0.336}, {"member": "Os(0001)", "note": "Its own record lists a doubt.", "r²SCAN+rVV10": 0.831, "PBEsol": 0.838, "RPBE": 0.786}, {"member": "Ir(111)", "r²SCAN+rVV10": 0.722, "PBEsol": 0.726, "RPBE": 0.69}, {"member": "Pt(111)", "note": "Its own record lists a doubt.", "PBEsol": 0.878, "r²SCAN+rVV10": 0.839, "RPBE": 0.796}], "agreement": {"margin": 0.02, "RPBE against r²SCAN+rVV10": {"on_each_member's_sign": {"agree": 17, "disagree": 0}, "on_each_pair's_order": {"agree": 123, "disagree": 3, "too_close_to_tell": 10}, "mean_difference": -0.00135, "mean_absolute_difference_as_percent_of_the_mean_size": 9.5, "mean_absolute_difference_in_changes_between_members_as_percent_of_their_mean_size": 19.3}, "PBEsol against r²SCAN+rVV10": {"on_each_member's_sign": {"agree": 14, "disagree": 0}, "on_each_pair's_order": {"agree": 79, "disagree": 4, "too_close_to_tell": 8}, "mean_difference": 0.0238, "mean_absolute_difference_as_percent_of_the_mean_size": 8.1, "mean_absolute_difference_in_changes_between_members_as_percent_of_their_mean_size": 22.4}}}, {"quantity": "Ehrlich–Schwoebel barrier, by a hop, in eV", "methods_and_checks": ["Plane-wave PAW in the DFT code. Sites and paths were searched on a learned potential that was corrected to each member's first method, and were converged in every semilocal one, while any hybrid's values are single points. The steps lie only four to six rows apart, and wider terraces weren't tried. That, the slab's thinness and its k-mesh can each move a small value by a large part of itself. An Ehrlich–Schwoebel barrier is the descent's saddle less that of the terrace's hop. Against 5 measured barriers along steps, r²SCAN+rVV10's median error is 35% (0.27 eV), and against 10 measured Ehrlich–Schwoebel barriers it is 0.15 eV (120% of their mean size), with 0.68 eV the worst. PBEsol's are 39% and 136%, and RPBE's 30% and 98%. Always guessing the median measured value would err by 18% and 0.05 eV (44%), so both miss our marks. It was noticed afterwards that one measured descent probably counts from a trap at the step's brink. Counted so, r²SCAN+rVV10's median error falls to 0.10 eV (85%), which still misses. Real steps have kinks, at which descent can be easier."], "members": [{"member": "Mg(0001)", "note": "Its own record lists a doubt, and the adatom is only metastable on the surface.", "r²SCAN+rVV10": 0.368, "PBEsol": 0.575}, {"member": "Al(111)", "note": "Its own record lists a doubt, and the adatom is only metastable on the surface.", "r²SCAN+rVV10": 0.545, "PBEsol": 0.81, "RPBE": 0.628}, {"member": "Co(0001)", "r²SCAN+rVV10": 1.117}, {"member": "fcc Co(111)", "RPBE": 0.85}, {"member": "Ni(111)", "RPBE": 0.887}, {"member": "Cu(111)", "note": "Its own record lists a doubt, and the adatom is only metastable on the surface.", "r²SCAN+rVV10": 0.845, "PBEsol": 0.947, "RPBE": 0.772}, {"member": "Ru(0001)", "note": "Its own record lists a doubt."}, {"member": "Rh(111)", "note": "Its own record lists a doubt.", "PBEsol": 0.722, "r²SCAN+rVV10": 0.741, "RPBE": 0.669}, {"member": "Pd(111)", "note": "Its own record lists a doubt, and the adatom is only metastable on the surface.", "PBEsol": 1.063, "r²SCAN+rVV10": 1.18, "RPBE": 1.089}, {"member": "Ag(111)", "note": "Its own record lists a doubt, and the adatom is only metastable on the surface.", "r²SCAN+rVV10": 0.614, "PBEsol": 0.765, "RPBE": 0.592}, {"member": "Hf(0001)", "note": "Its own record lists a doubt.", "PBEsol": 1.38, "RPBE": 1.222}, {"member": "Re(0001)", "r²SCAN+rVV10": 0.828, "PBEsol": 0.741, "RPBE": 0.688}, {"member": "Os(0001)", "note": "Its own record lists a doubt."}, {"member": "Ir(111)", "r²SCAN+rVV10": 0.525, "RPBE": 0.437}, {"member": "Pt(111)", "note": "Its own record lists a doubt.", "PBEsol": 0.622, "r²SCAN+rVV10": 0.715, "RPBE": 0.63}]}, {"quantity": "Ehrlich–Schwoebel barrier, by exchange, in eV", "methods_and_checks": ["Plane-wave PAW in the DFT code. Sites and paths were searched on a learned potential that was corrected to each member's first method, and were converged in every semilocal one, while any hybrid's values are single points. The steps lie only four to six rows apart, and wider terraces weren't tried. That, the slab's thinness and its k-mesh can each move a small value by a large part of itself. An Ehrlich–Schwoebel barrier is the descent's saddle less that of the terrace's hop. Against 5 measured barriers along steps, r²SCAN+rVV10's median error is 35% (0.27 eV), and against 10 measured Ehrlich–Schwoebel barriers it is 0.15 eV (120% of their mean size), with 0.68 eV the worst. PBEsol's are 39% and 136%, and RPBE's 30% and 98%. Always guessing the median measured value would err by 18% and 0.05 eV (44%), so both miss our marks. It was noticed afterwards that one measured descent probably counts from a trap at the step's brink. Counted so, r²SCAN+rVV10's median error falls to 0.10 eV (85%), which still misses. Real steps have kinks, at which descent can be easier."], "members": [{"member": "Mg(0001)", "note": "Its own record lists a doubt, and the adatom is only metastable on the surface.", "r²SCAN+rVV10": -0.159, "PBEsol": 0.028, "RPBE": -0.175}, {"member": "Al(111)", "note": "Its own record lists a doubt, and the adatom is only metastable on the surface.", "r²SCAN+rVV10": -0.174, "PBEsol": -0.21, "RPBE": -0.229}, {"member": "Co(0001)", "RPBE": 0.503, "r²SCAN+rVV10": 0.678}, {"member": "fcc Co(111)", "RPBE": 0.563}, {"member": "Ni(111)", "RPBE": 0.26}, {"member": "Cu(111)", "note": "Its own record lists a doubt, and the adatom is only metastable on the surface.", "r²SCAN+rVV10": 0.476, "PBEsol": 0.28, "RPBE": 0.238}, {"member": "Ru(0001)", "note": "Its own record lists a doubt."}, {"member": "Rh(111)", "note": "Its own record lists a doubt.", "PBEsol": 0.395, "r²SCAN+rVV10": 0.357, "RPBE": 0.289}, {"member": "Pd(111)", "note": "Its own record lists a doubt, and the adatom is only metastable on the surface.", "PBEsol": 0.135, "r²SCAN+rVV10": 0.178, "RPBE": 0.13}, {"member": "Ag(111)", "note": "Its own record lists a doubt, and the adatom is only metastable on the surface.", "r²SCAN+rVV10": 0.187, "PBEsol": 0.178, "RPBE": 0.068}, {"member": "Hf(0001)", "note": "Its own record lists a doubt.", "PBEsol": 0.567, "RPBE": 0.669}, {"member": "Re(0001)", "r²SCAN+rVV10": 0.971, "PBEsol": 0.906, "RPBE": 0.866}, {"member": "Os(0001)", "note": "Its own record lists a doubt."}, {"member": "Ir(111)", "r²SCAN+rVV10": 0.599, "PBEsol": 0.614, "RPBE": 0.506}, {"member": "Pt(111)", "note": "Its own record lists a doubt.", "PBEsol": -0.023, "r²SCAN+rVV10": -0.034, "RPBE": -0.077}]}, {"quantity": "energy at the step's foot, from the terrace, in eV", "methods_and_checks": ["Plane-wave PAW in the DFT code. Sites and paths were searched on a learned potential that was corrected to each member's first method, and were converged in every semilocal one, while any hybrid's values are single points. The steps lie only four to six rows apart, and wider terraces weren't tried. That, the slab's thinness and its k-mesh can each move a small value by a large part of itself. It is negative where the step's foot binds the adatom more strongly than the terrace does. It wasn't checked against measurements."], "members": [{"member": "Mg(0001)", "note": "Its own record lists a doubt, and the adatom is only metastable on the surface.", "r²SCAN+rVV10": -0.843, "PBEsol": -0.919, "RPBE": -0.811}, {"member": "Al(111)", "note": "Its own record lists a doubt, and the adatom is only metastable on the surface.", "r²SCAN+rVV10": -1.22, "PBEsol": -1.236, "RPBE": -1.093}, {"member": "Co(0001)", "RPBE": -0.562, "r²SCAN+rVV10": -0.472}, {"member": "fcc Co(111)", "RPBE": -0.45, "r²SCAN+rVV10": -0.339}, {"member": "Ni(111)", "RPBE": -0.878}, {"member": "Cu(111)", "note": "Its own record lists a doubt, and the adatom is only metastable on the surface.", "r²SCAN+rVV10": -0.704, "PBEsol": -0.949, "RPBE": -0.719}, {"member": "Ru(0001)", "note": "Its own record lists a doubt."}, {"member": "Rh(111)", "note": "Its own record lists a doubt.", "PBEsol": -0.896, "r²SCAN+rVV10": -0.896, "RPBE": -0.781}, {"member": "Pd(111)", "note": "Its own record lists a doubt, and the adatom is only metastable on the surface.", "PBEsol": -1.121, "r²SCAN+rVV10": -1.157, "RPBE": -1.041}, {"member": "Ag(111)", "note": "Its own record lists a doubt, and the adatom is only metastable on the surface.", "PBEsol": -0.841, "RPBE": -0.638}, {"member": "Hf(0001)", "note": "Its own record lists a doubt.", "PBEsol": -0.835, "r²SCAN+rVV10": -0.613, "RPBE": -0.663}, {"member": "Re(0001)", "r²SCAN+rVV10": -1.015, "PBEsol": -1.054, "RPBE": -0.934}, {"member": "Os(0001)", "note": "Its own record lists a doubt."}, {"member": "Ir(111)", "r²SCAN+rVV10": -1.24, "PBEsol": -1.214, "RPBE": -1.058}, {"member": "Pt(111)", "note": "Its own record lists a doubt.", "PBEsol": -1.203, "RPBE": -1.05}, {"member": "Au(111)", "note": "Its own record lists a doubt, and the adatom is only metastable on the surface.", "r²SCAN+rVV10": -1.059, "PBEsol": -1.181, "RPBE": -0.977}]}, {"quantity": "adsorption energy at the step's foot, in eV", "methods_and_checks": ["Plane-wave PAW in the DFT code. Sites and paths were searched on a learned potential that was corrected to each member's first method, and were converged in every semilocal one, while any hybrid's values are single points. The steps lie only four to six rows apart, and wider terraces weren't tried. That, the slab's thinness and its k-mesh can each move a small value by a large part of itself. An adsorption energy is from the clean slab and the free atom, and is negative where the atom binds. Against 26 measured adsorption energies of metal atoms, nearly all on metals, r²SCAN+rVV10's median error is 26% (0.53 eV; always guessing the measured median gives 15%), and it binds too strongly in 21. That misses our mark of 10%."], "members": [{"member": "Mg(0001)", "note": "Its own record lists a doubt, and the adatom is only metastable on the surface.", "r²SCAN+rVV10": -2.908, "PBEsol": -3.393, "RPBE": -2.769}, {"member": "Al(111)", "note": "Its own record lists a doubt, and the adatom is only metastable on the surface.", "r²SCAN+rVV10": -4.148, "PBEsol": -4.914, "RPBE": -4.043}, {"member": "Ti(0001)", "note": "Its own record lists a doubt.", "PBEsol": -5.47, "r²SCAN+rVV10": -4.556, "RPBE": -4.472}, {"member": "Co(0001)", "RPBE": -5.365, "r²SCAN+rVV10": -5.41}, {"member": "fcc Co(111)", "RPBE": -5.404, "r²SCAN+rVV10": -5.383}, {"member": "Ni(111)", "RPBE": -5.709, "r²SCAN+rVV10": -5.751}, {"member": "Cu(111)", "note": "Its own record lists a doubt, and the adatom is only metastable on the surface.", "r²SCAN+rVV10": -4.152, "PBEsol": -4.87, "RPBE": -3.718}, {"member": "Zr(0001)", "note": "Its own record lists a doubt.", "PBEsol": -5.238, "r²SCAN+rVV10": -4.424, "RPBE": -4.297}, {"member": "Ru(0001)", "note": "Its own record lists a doubt.", "PBEsol": -7.501, "r²SCAN+rVV10": -6.629, "RPBE": -6.272}, {"member": "Rh(111)", "note": "Its own record lists a doubt.", "PBEsol": -7.995, "r²SCAN+rVV10": -7.132, "RPBE": -6.717}, {"member": "Pd(111)", "note": "Its own record lists a doubt, and the adatom is only metastable on the surface.", "PBEsol": -7.967, "r²SCAN+rVV10": -6.946, "RPBE": -6.634}, {"member": "Ag(111)", "note": "Its own record lists a doubt, and the adatom is only metastable on the surface.", "r²SCAN+rVV10": -3.341, "PBEsol": -4.009, "RPBE": -2.908}, {"member": "Hf(0001)", "note": "Its own record lists a doubt.", "PBEsol": -5.322, "r²SCAN+rVV10": -4.584, "RPBE": -4.406}, {"member": "Re(0001)", "r²SCAN+rVV10": -6.109, "PBEsol": -7.024, "RPBE": -5.856}, {"member": "Os(0001)", "note": "Its own record lists a doubt.", "r²SCAN+rVV10": -7.061, "PBEsol": -7.836, "RPBE": -6.645}, {"member": "Ir(111)", "r²SCAN+rVV10": -7.752, "PBEsol": -8.457, "RPBE": -7.232}, {"member": "Pt(111)", "note": "Its own record lists a doubt.", "PBEsol": -8.494, "r²SCAN+rVV10": -7.698, "RPBE": -7.253}, {"member": "Au(111)", "note": "Its own record lists a doubt, and the adatom is only metastable on the surface.", "r²SCAN+rVV10": -4.76, "PBEsol": -5.465, "RPBE": -4.358}], "agreement": {"margin": 0.02, "all methods": {"on_each_member's_sign": {"agree": 18, "disagree": 0}, "on_each_pair's_order": {"agree": 146, "disagree": 6, "too_close_to_tell": 1}}, "RPBE against r²SCAN+rVV10": {"on_each_member's_sign": {"agree": 18, "disagree": 0}, "on_each_pair's_order": {"agree": 146, "disagree": 5, "too_close_to_tell": 2}, "mean_difference": 0.26, "mean_absolute_difference_as_percent_of_the_mean_size": 4.8, "mean_absolute_difference_in_changes_between_members_as_percent_of_their_mean_size": 11.6}, "PBEsol against r²SCAN+rVV10": {"on_each_member's_sign": {"agree": 15, "disagree": 0}, "on_each_pair's_order": {"agree": 100, "disagree": 3, "too_close_to_tell": 2}, "mean_difference": -0.784, "mean_absolute_difference_as_percent_of_the_mean_size": 14.3, "mean_absolute_difference_in_changes_between_members_as_percent_of_their_mean_size": 7.6}}}]}